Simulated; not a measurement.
{"formula": "Ca3BN3", "space_group": "P6_3/m", "property": "band gap", "method": {"name": "HSE06, without phonons or spin–orbit coupling, but for the values that name the coupling", "program": "dft", "known_error": "In our tests on 150 semiconductors to which it gave 1 to 4 eV, HSE06 missed the measured gap by 0.3 eV on average, and was up to about 1 eV too narrow in ionic ones."}, "caution": "The crystal's structure or ground state is in some doubt; see the notes after the results.", "values": {"band_gap_eV": 2.3, "gap_type": "direct", "valence_top_at": "Γ", "conduction_bottom_at": "Γ", "least_direct_gap_eV": 2.3, "band_gap_with_spin_orbit_eV": 2.3}, "structure": {"cell": {"a": 6.781, "c": 4.948}, "sites": [["Ca", "6h", 0.3658, 0.0769, 0.25], ["B", "2c", "1/3", "2/3", 0.25], ["N", "6h", 0.1216, 0.6915, 0.25]], "relaxed_in": "r²SCAN", "starting_structure": "a calculated one from the Alexandria database"}, "ground_state": {"method": "r²SCAN", "program": "dft", "energy_above_hull_meV_per_atom": 78, "band_gap_eV": 1.6, "magnetic_order": "none"}, "notes_on_the_results": {"notes": ["Spin–orbit coupling doesn't change the gap in r²SCAN on this structure, and so is taken not to change HSE06's.", "The remaining notes are on the crystal's structure and ground state.", "The crystal lies 78 meV per atom above another structure of this formula, a measured one (COD 1511018) in space group P4/mmm."]}, "run_times": {"this_property": ["HSE06 single point with band energies (14 atoms, 80 k-points, bands at 3 k-points): 19 s on 16 vCPUs (AMD EPYC).", "r²SCAN+SOC single point with band energies (14 atoms, 80 k-points, with a search for the band edges over many further k-points): 8 s on 16 vCPUs (AMD EPYC).", "Together these used 7.2 vCPU-minutes.", "Of these, the runs added for a study of the band edges with spin–orbit coupling (methods run: r²SCAN+SOC) used 2.1 vCPU-minutes.", "A calculation may also rest on runs that weren't added for it."]}}